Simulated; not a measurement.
{"formula": "SrMgPdZn", "space_group": "R3m", "property": "relaxed structure and formation energy", "method": {"name": "r²SCAN", "program": "dft", "known_error": "On alloys and other crystals with few anions or none in our tests, it missed measured formation enthalpies by 0.05 eV per atom and volumes by 1.5% on average. Its competing phases and elements may have used any of our builds. Put on one zero, their energies agreed within 0.13 meV per atom in nine of ten, but about one magnetic run in fifty ended in another state."}, "notes": ["A learned potential took the relaxation's first steps, and DFT finished it. No distortion of lower symmetry was looked for, except any that an order of spins or orbitals brings, so the crystal may be unstable against one.", "The hull is built from a list of measured and predicted phases of these elements, in the same method. Most of those were relaxed by a learned potential and then loosely by DFT, which in a few left the potential's cell as it was.", "In our tests the cohesive energies of 22 transition metals missed by 0.4 eV per atom on average, and a compound carries its elements' errors in proportion.", "The states at the Fermi level are averaged over about 0.1 eV.", "Our list of phases has no other structure of this formula, so none was compared."], "values": {"formation_energy_eV_per_atom": -0.446, "energy_above_hull_meV_per_atom": 27, "cohesive_energy_eV_per_atom": 2.72, "band_gap_eV": 0.0, "states_at_fermi_level_per_eV_per_atom": 0.51, "unenhanced_sommerfeld_coefficient_mJ_per_K2_per_mol_of_atoms": 1.2, "density_g_per_cm3": 4.81, "volume_Å3_per_atom": 24.49, "magnetic_order": "none", "dimensions_of_bonding": 3, "is_polar": true, "nearest_neighbours_Å": {"Mg–Pd": 2.65, "Mg–Zn": 2.71, "Sr–Pd": 3.06}, "neighbours": {"Sr": "4 Pd (1 at 3.06 and 3 at 3.54 Å), 4 Zn (1 at 3.15 and 3 at 3.48 Å) and 6 Mg (3 at 3.66 and 3 at 3.90 Å)", "Mg": "3 Pd at 2.65 Å, 3 Zn at 2.71 Å and 6 Sr (3 at 3.66 and 3 at 3.90 Å) [distorted icosahedron]", "Pd": "3 Mg at 2.65 Å, 3 Zn at 2.76 Å and 4 Sr (1 at 3.06 and 3 at 3.54 Å)", "Zn": "3 Mg at 2.71 Å, 3 Pd at 2.76 Å and 4 Sr (1 at 3.15 and 3 at 3.48 Å)"}, "lowest_mixture_of_other_formulas": [{"formula": "SrMgPd", "space_group": "Pnma", "share_of_atoms": 0.5, "formation_energy_eV_per_atom": -0.537, "structure_is_by_analogy": true}, {"formula": "Mg2PdZn3", "space_group": "R-3m", "share_of_atoms": 0.25, "formation_energy_eV_per_atom": -0.409, "structure_is_from": "Alexandria"}, {"formula": "SrZn2", "space_group": "Imma", "share_of_atoms": 0.125, "formation_energy_eV_per_atom": -0.246, "structure_is_from": "the Materials Project"}, {"formula": "SrPdZn", "space_group": "P6_3/mmc", "share_of_atoms": 0.125, "formation_energy_eV_per_atom": -0.573, "structure_is_from": "Alexandria"}], "energy_above_that_mixture_meV_per_atom": 27}, "structure": {"cell": {"a": 4.572, "c": 16.233}, "sites": [["Sr", "3a", 0, 0, 0], ["Mg", "3a", 0, 0, 0.4897], ["Pd", "3a", 0, 0, 0.8117], ["Zn", "3a", 0, 0, 0.1941]], "relaxed_in": "r²SCAN", "before_relaxation": {"source": "a calculated one from the Alexandria database", "space_group": "R3m", "cell": {"a": 4.613, "c": 16.181}, "sites": [["Sr", "3a", 0, 0, 0], ["Mg", "3a", 0, 0, 0.4884], ["Pd", "3a", 0, 0, 0.8092], ["Zn", "3a", 0, 0, 0.1963]]}}, "notes_on_the_results": {"notes": ["The formation energy is relative to fcc Sr (ferromagnetic in r²SCAN, unlike the real metal; the moments lower that metal by about 8 meV per Sr atom), hcp Mg, fcc Pd (ferromagnetic in r²SCAN, unlike the real metal; the moments lower that metal by about 10 meV per Pd atom) and hcp Zn.", "No lower state came from starting with parallel spins."]}, "run_times": {"relaxation_and_ground_state": ["The learned potential PET-MAD, first guess at the structure, which DFT may not use (4 atoms): 14 s on 4 vCPUs (AMD EPYC).", "r²SCAN single point, 4 runs (4 atoms): from 8 s (320 k-points, light settings) to 13 s (320 k-points, spin-polarised, light settings) on 4 vCPUs, summing to 40 s.", "r²SCAN relaxation (4 atoms, 448 k-points, 6 steps): 17 s on 4 vCPUs (AMD EPYC).", "r²SCAN relaxation (4 atoms, 2,560 k-points, 4 steps): 14 s on 16 vCPUs (AMD EPYC).", "r²SCAN single point with band energies (4 atoms, 675 k-points, bands at 208 k-points): 19 s on 4 vCPUs (AMD EPYC).", "Together these used 9.7 vCPU-minutes."]}}